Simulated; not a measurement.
{"formula": "Zr2Al4C5", "space_group": "R-3m", "property": "Seebeck coefficient against doping and temperature", "of": {"carriers": "holes"}, "method": {"name": "Boltzmann equation at a constant relaxation time, on r²SCAN's bands with spin–orbit coupling", "program": "The DFT code and BoltzTraP2 26.3.1", "known_error": "In our tests on six undoped semimetals at 300 K, it had the wrong sign in four, and missed the measured coefficients by 9 to 177 μV/K. In later tests with the DFT code on ScAs and WSi₂, whose bands overlap by over 1 eV, it had the right signs, and missed their small coefficients by up to 7 μV/K. Our only test on a doped crystal whose bands overlap by over 0.1 eV in r²SCAN was Cu₃SbSe₄, which is really a semiconductor, and there it missed measured coefficients by up to 340 μV/K."}, "notes": ["Each mass is that of one parabolic band with as many holes and the same conductivity or Seebeck coefficient. Those are of the holes alone, and count the undoped crystal's own among them.", "The values without an axis are for grains of all orientations side by side.", "While one sign of carrier conducts, the coefficient depends on how the relaxation time changes with energy, and not on its length. The second set of values has scattering in proportion to the density of states, which in doped crystals missed measurements by more, nearly always falling short, and sometimes had the wrong sign. Among undoped semimetals it had the measured sign in CoSi, NbP, NbAs, TaAs and ScAs, but on r²SCAN's bands not in Fe₂VAl.", "Doping only moves the Fermi level in the static crystal's bands, which is crude at 10²¹ per cm³. Phonon drag and polarons are left out, and whether the crystal can be so doped or so heated isn't calculated.", "The remaining notes are on the crystal's structure and ground state.", "A measured crystal that otherwise matches it is reported with a distortion to a lower symmetry, which the calculated one lacks."], "caution": "Some of these results are doubtful; see the notes after them.", "structure": {"cell": {"a": 3.343, "c": 41.014}, "sites": [["Zr", "6c", 0, 0, 0.3665], ["Al", "6c", 0, 0, 0.0891], ["Al", "6c", 0, 0, 0.1891], ["C", "3a", 0, 0, 0], ["C", "6c", 0, 0, 0.1363], ["C", "6c", 0, 0, 0.2662]], "relaxed_in": "r²SCAN", "starting_structure": "a measured one from the Crystallography Open Database"}, "values": {"net_doping_per_cm3": [1e+18, 1e+19, 1e+20, 1e+21], "seebeck_coefficient_microvolt_per_K": {"300 K": [-3, -3, -3, -1], "600 K": [-5, -5, -5, -2], "900 K": [-7, -6, -6, -2]}, "seebeck_coefficient_with_scattering_by_density_of_states_microvolt_per_K": {"300 K": [-18, -18, -16, -4], "600 K": [-44, -44, -42, -23], "900 K": [-59, -59, -58, -43]}, "seebeck_coefficient_by_axis_microvolt_per_K": {"a": {"300 K": [-3, -3, -2, -1], "600 K": [-6, -5, -5, -2], "900 K": [-8, -8, -8, -3]}, "c": {"300 K": [-12, -12, -12, -4], "600 K": [0, 0, 0, 3], "900 K": [19, 19, 18, 17]}}, "conductivity_over_relaxation_time_1e18_per_ohm_m_s": {"300 K": [110, 110, 110, 110], "600 K": [110, 110, 110, 110], "900 K": [110, 110, 110, 110]}, "conductivity_over_relaxation_time_by_axis_1e18_per_ohm_m_s": {"a": {"300 K": [150, 150, 150, 150], "600 K": [160, 160, 160, 150], "900 K": [160, 160, 160, 160]}, "c": {"300 K": [24, 24, 24, 22], "600 K": [24, 24, 24, 23], "900 K": [23, 23, 23, 24]}}, "undoped_seebeck_coefficient_microvolt_per_K": {"300 K": -3, "600 K": -5, "900 K": -7}, "undoped_seebeck_coefficient_with_scattering_by_density_of_states_microvolt_per_K": {"300 K": -18, "600 K": -44, "900 K": -59}, "undoped_seebeck_coefficient_by_axis_microvolt_per_K": {"a": {"300 K": -3, "600 K": -6, "900 K": -8}, "c": {"300 K": -12, "600 K": 0, "900 K": 19}}, "undoped_conductivity_over_relaxation_time_1e18_per_ohm_m_s": {"300 K": 110, "600 K": 110, "900 K": 110}, "undoped_conductivity_over_relaxation_time_by_axis_1e18_per_ohm_m_s": {"a": {"300 K": 150, "600 K": 160, "900 K": 160}, "c": {"300 K": 24, "600 K": 24, "900 K": 23}}, "undoped_carriers_of_each_sign_per_cm3": {"300 K": 1.3e+21, "600 K": 1.3e+21, "900 K": 1.4e+21}, "fermi_level_below_the_valence_band_top_eV": {"300 K": [0.29, 0.29, 0.29, 0.35], "600 K": [0.28, 0.28, 0.29, 0.35], "900 K": [0.27, 0.27, 0.28, 0.34]}, "conductivity_mass_in_electron_masses": {"300 K": [1.3, 1.3, 1.3, 1.5], "600 K": [1.3, 1.3, 1.3, 1.4], "900 K": [1.3, 1.3, 1.3, 1.4]}, "seebeck_mass_in_electron_masses": {"300 K": [1.5, 1.5, 1.6, 2.0], "600 K": [1.7, 1.7, 1.7, 1.9], "900 K": [1.7, 1.8, 1.8, 1.9]}, "overlap_of_these_bands_eV": 0.71}, "ground_state": {"method": "r²SCAN", "program": "dft", "energy_above_hull_meV_per_atom": 29, "magnetic_order": "none"}, "notes_on_the_results": {"notes": ["The undoped crystal's own electrons and holes change the coefficient by 10 μV/K or more up to 10²¹ per cm³ at 300 K, up to 10²¹ at 600 K and up to 10²¹ at 900 K, and the second set's often at heavier doping and lower temperature too. Those values, of which some even have their sign reversed, hang on the overlap, and on giving electrons and holes the same relaxation time. r²SCAN can close a real gap. HSE06 gives these bands no gap.", "The bands have an overlap of 0.71 eV, against an overlap of 0.71 eV without spin–orbit coupling. A narrow gap or an overlap can change much with the method, and these results with it.", "Within 0.3 eV of their top, the valence bands have maxima at Γ (one valley), at Γ (one valley, 0.10 eV lower), at Γ (one valley, 0.11 eV lower) and at the zone-boundary point k = (0, 0, 1.5) (one valley, 0.28 eV lower). Here k is in the reciprocal axes of the conventional cell. Valleys with a barrier of under 15 meV between them count as one.", "BoltzTraP2 interpolated the bands from 711 k-points that symmetry leaves distinct, and misses further points in and around the overlap by about 2 meV.", "If the real crystal has a gap, even HSE06 may leave it too narrow or closed, since the structure was relaxed without one, which can move the bonds that set it.", "The undoped values hang on the overlap, and the coefficient above all on the assumption that electrons and holes have the same relaxation time.", "No doping that was calculated gives the coefficient the carriers' own sign, so they have no power factor.", "The remaining notes are on the crystal's structure and ground state.", "The crystal's relaxation began in space group R3m with 11 atoms in the primitive cell, and ended within 0.03 Å of the higher symmetry of space group R-3m."]}, "run_times": {"this_property": ["r²SCAN+SOC single point with band energies, 4 runs (11 atoms, 400 k-points): from 12 s (bands at 40 k-points) to 38 s (bands at 204 k-points) on 16 vCPUs (AMD EPYC), summing to 2.0 min.", "BoltzTraP2, band interpolation and Boltzmann transport (11 atoms, 9 bands, 711 irreducible k-points): 38 s on 4 vCPUs (AMD EPYC).", "BoltzTraP2, band interpolation and search for valleys (11 atoms, 9 bands, 711 irreducible k-points): 41 s on 4 vCPUs (AMD EPYC).", "Together these used 37 vCPU-minutes."]}}